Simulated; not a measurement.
{"formula": "BiGaGeO5", "space_group": "C2/c", "property": "electric field gradients and quadrupole couplings", "method": {"name": "r²SCAN", "program": "dft", "known_error": "In our tests on 74 crystals, 83 quadrupole couplings of various elements lay typically 10% from the measured ones, and within 25% four times in five, though small ones can be far off."}, "notes": ["The gradients are for atoms at rest. Vzz is the tensor's principal value of largest size. A coupling is the size of eQVzz/h, for the isotope's tabulated quadrupole moment Q (Stone, IAEA, INDC(NDS)-0833, 2021, and for Bi arXiv:2503.19488). A site's number counts its element's sites in the structure's order. The gradients are calculated with harder PAW data than usual, which can change the gradients at elements other than Bi by about a tenth.", "Spin–orbit coupling is left out, which can move the gradients at and beside Bi. In our tests it moved some heavy elements' by next to nothing, and Bi's in Bi₂Se₃ by over half.", "The remaining notes are on the crystal's structure and ground state.", "With spin–orbit coupling a gap in r²SCAN is usually too narrow, so it needn't be nearer the real one than the gap without."], "caution": "Some of these results are doubtful; see the notes after them.", "values": {"sites": {"Bi": {"Vzz_1e21_V_per_m2": -54.4, "asymmetry": 0.57, "Vzz_axis": "along b (towards a neighbouring O)", "isotope": "209Bi", "quadrupole_coupling_size_MHz": 555, "highest_NQR_line_MHz": 90.0}, "Ga": {"Vzz_1e21_V_per_m2": -11.3, "asymmetry": 0.55, "isotope": "69Ga", "quadrupole_coupling_size_MHz": 46.9, "highest_NQR_line_MHz": 24.6}, "Ge": {"Vzz_1e21_V_per_m2": -4.31, "asymmetry": 0.98, "isotope": "73Ge", "quadrupole_coupling_size_MHz": 20.4, "highest_NQR_line_MHz": 3.12}, "O1": {"Vzz_1e21_V_per_m2": -9.35, "asymmetry": 0.14, "isotope": "17O", "quadrupole_coupling_size_MHz": 5.79, "highest_NQR_line_MHz": 1.73}, "O2": {"Vzz_1e21_V_per_m2": 6.3, "asymmetry": 0.14, "isotope": "17O", "quadrupole_coupling_size_MHz": 3.9, "highest_NQR_line_MHz": 1.16}, "O3": {"Vzz_1e21_V_per_m2": 9.28, "asymmetry": 0.14, "isotope": "17O", "quadrupole_coupling_size_MHz": 5.74, "highest_NQR_line_MHz": 1.72}}}, "structure": {"cell": {"a": 6.681, "b": 9.073, "c": 6.985, "beta": 112.54}, "sites": [["Bi", "4e", 0, 0.3136, 0.25], ["Ga", "4a", 0, 0, 0], ["Ge", "4e", 0, 0.6758, 0.25], ["O", "4e", 0, 0.076, 0.25], ["O", "8f", 0.1097, 0.2107, 0.6069], ["O", "8f", 0.192, 0.4332, 0.9364]], "relaxed_in": "r²SCAN", "starting_structure": "a calculated one from the Alexandria database"}, "ground_state": {"method": "r²SCAN", "program": "dft", "energy_above_hull_meV_per_atom": 39, "magnetic_order": "none"}, "notes_on_the_results": {"notes": ["By Löwdin's projections, Bi's p orbital along the axis of Vzz holds 0.55 electrons, and the two across it 0.46 each on average. These counts move charge from anions to cations, so they compare only between sites with like neighbours, and to about 0.03 electron. In our tests an imbalance of under 0.2 electron followed the gradient poorly.", "Where the asymmetry is near 1, Vzz's sign and axis say little.", "The remaining notes are on the crystal's structure and ground state.", "Without spin–orbit coupling, a wide gap in r²SCAN of an oxide of Bi is typically within about 10% of the measured edge of absorption."]}, "run_times": {"this_property": ["r²SCAN single point with electric field gradients (16 atoms, 192 k-points, 800 eV cutoff): 17 s on 16 vCPUs (AMD EPYC).", "r²SCAN single point (16 atoms, 192 k-points): 9 s on 16 vCPUs (AMD EPYC).", "Together these used 6.9 vCPU-minutes."]}}